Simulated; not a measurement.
{"film": "amorphous In–Ga–Zn oxide (In:Ga:Zn = 1:4:1)", "defect": "an oxygen vacancy", "method": "Plane-wave PAW DFT in VASP 6.6.1, with the potentials In_d, Ga_d_GW, Zn, O and H, at 450 eV, in a periodic amorphous cell of about 72 metal atoms, made self-consistent at the one k-point (¼, ¼, ¼). Each run begins with a rough one in PBEsol, which in a charged cell gives a BRMIX warning, as it starts from neutral atoms. Every run is a single point at a structure that r²SCAN relaxed in our DFT code, in a cell that a learned potential had quenched. A defect's structure is a minimum from a search about one site. It needn't be the lowest there, nor its charge the stable one. The cell has one defect for about 100 O, and a uniform background cancels any charge. Its O are matched to the perfect film's by the least movement, which also names any vacant site, and a distance from the defect is from the nearest of that site and its H. r²SCAN and LAK are meta-GGAs, and HSE06 is a screened hybrid. A quadrupole coupling, as NMR sees it, is C_Q = eQV_zz/h, where V_zz is the largest principal value in size of the electric field gradient at the nucleus, with the atoms at rest and no spin. η is that tensor's asymmetry, from 0 to 1, and near 1 the sign of C_Q means little. Q is 2.85783 for ²H, −25.58 for ¹⁷O, 772 for ¹¹⁵In, 107 for ⁷¹Ga and 122 for ⁶⁷Zn, in mb (Pyykkö, Mol. Phys. 116, 1328, 2018), the last good to 8%. The cores are frozen, so their polarisation is left out. The atoms described are any H, any hydroxyl's O, the nearest metal to any H on metal and, where electrons are trapped, the nearby metal or pair of metals whose spheres gain most s electrons in r²SCAN. Beside an H, those must also match the metals that hold the electrons in our DFT code. If that leaves no O or no metal, the most changed one is added, which is that within 4 Å whose 1s level the defect moves most, up or down. In, Ga and Zn count as bonded to O within 2.65, 2.35 and 2.5 Å, and to H within 2.45, 2.2 and 2.25, and H to O within 1.3.", "film's_making": "The film is modelled by 8 cubic, periodic and stoichiometric cells of 174 atoms, with no surface and no hydrogen of their own. A learned potential cooled each from a melt, at 10 K/ps from 1,900 to 700 K, at no pressure. r²SCAN relaxed the cells to zero pressure, though a cube keeps a shear stress of about 1 GPa, and aged them: it put a vacancy (neutral, and +2) or a proton at each O, or a hydride beside each metal atom, relaxed, undid that and relaxed again, and kept any form that was over 0.04 eV lower with no O–O or metal–metal bond. A wider search can still find lower ones. A sputtered or ALD film isn't made so, and its structure may differ.", "known_errors": "Against PySCF's r²SCAN with all electrons in 11 small molecules, the gradients at In, Ga and Zn were on average 10 to 12% too small with the usual potentials, and 2 to 4% with semicore ones, which free the next s and p shells. With either they were about 4% too small at O, and 3% too large at H. In four cells of amorphous InGaZnO₄, semicore potentials raised In's by 10%, Ga's by 9% and Zn's by 4%. No value here is corrected for that. In five defects' cells with the usual potentials, a cutoff of 600 eV or four k-points moved an element's in r²SCAN by under 1% on average. No larger cell was tried, and no second code has repeated a film.", "lab_check": "Against seven measured couplings of Zn, Ga and O in crystalline oxides and hydroxides, r²SCAN's median miss was 20%, which misses our bar of 15%, LAK's 20% and HSE06's 18%. r²SCAN's were 20 to 26% too small at three Ga, 43% at the one Zn, and up to 17% too large at three O. With semicore potentials, which we tried afterwards, its median miss was 18%. We found none at In or H, or in a film.", "series": "Quadrupole couplings: oxygen vacancies in amorphous In–Ga–Zn oxide (In:Ga:Zn = 1:4:1)", "cell": {"name": "cell 4, site 112", "atoms_with_no_defect": "In12 Ga48 Zn12 O102", "side_Å": 12.87, "film's_density_g/cm³": 5.53}, "charge": "0", "metals_about_the_vacant_site_in_the_perfect_film": "Ga2Zn", "atoms_within_4_Å_of_the_defect_or_described_below,_by_their_numbers_in_this_cell,_xyz_in_Å": "the vacant site: 0.00 0.00 0.00; Zn 69: -0.85 -0.30 -0.87; Ga 53: 0.49 1.29 0.46; O 100: 0.23 1.36 2.37; O 153: 2.43 1.27 0.49; O 144: 2.02 -1.14 1.66; O 113: -2.66 -1.00 -0.51; Ga 51: 0.66 -2.31 1.67; O 91: -0.87 -1.47 2.42; O 106: -0.76 -1.97 -2.09; O 126: -0.06 -3.13 0.23; Ga 36: -1.15 0.30 2.95; O 85: 0.02 3.16 0.34; O 134: -0.90 2.02 -2.35; Ga 54: 3.25 -0.42 0.50; O 160: -2.77 0.61 2.12; Ga 50: 0.52 -3.34 -1.63; Ga 27: -3.60 -0.61 0.98; Ga 31: -0.50 3.54 -1.40", "nuclei": [{"nucleus": "¹⁷O of atom 134", "is": "the most changed O within 4 Å", "neighbours_(and_how_many_O_each_metal_has)": "Ga at 1.83 Å (4 O), Ga at 1.99 Å (5 O), Zn at 2.09 Å (4 O)", "from_the_defect_Å": 3.23, "in_the_perfect_film": "Ga at 1.87 Å (4 O), Zn at 2.02 Å (4 O), Ga at 2.15 Å (5 O), Zn at 2.20 Å (4 O)", "moved_from_there_Å": 0.26, "in_the_perfect_film_in_r²SCAN": {"C_Q_MHz": -3.97, "η": 0.16}, "C_Q_MHz": {"r²SCAN": 3.7, "LAK": 3.59, "HSE06": 3.8}, "η": {"r²SCAN": 0.82, "LAK": 0.76, "HSE06": 0.85}}, {"nucleus": "⁶⁷Zn of atom 69", "is": "a metal with a share of the trapped electrons", "neighbours": "O at 1.98 and 2.07 Å; nearest metal Ga at 2.47 Å", "from_the_defect_Å": 1.25, "in_the_perfect_film": "O at 1.94, 1.98, 2.02 and 2.17 Å; nearest metal In at 3.19 Å", "moved_from_there_Å": 0.77, "s_electrons_gained_in_r²SCAN": 0.13, "in_the_perfect_film_in_r²SCAN": {"C_Q_MHz": 20.8, "η": 0.65}, "C_Q_MHz": {"r²SCAN": -33.0, "LAK": -33.8, "HSE06": -34.6}, "η": {"r²SCAN": 0.93, "LAK": 0.93, "HSE06": 0.9}}, {"nucleus": "⁷¹Ga of atom 53", "is": "a metal with a share of the trapped electrons", "neighbours": "O at 1.93, 1.93 and 1.94 Å; nearest metal Zn at 2.47 Å", "from_the_defect_Å": 1.46, "in_the_perfect_film": "O at 1.81, 1.83, 1.85 and 1.87 Å; nearest metal Ga at 3.08 Å", "moved_from_there_Å": 0.39, "s_electrons_gained_in_r²SCAN": 0.11, "in_the_perfect_film_in_r²SCAN": {"C_Q_MHz": -13.5, "η": 0.95}, "C_Q_MHz": {"r²SCAN": -26.2, "LAK": -27.3, "HSE06": -27.3}, "η": {"r²SCAN": 0.38, "LAK": 0.36, "HSE06": 0.37}}], "other_atoms_within_4_Å": {"columns": "the atom (and its neighbours), its distance from the defect in Å, C_Q in MHz in the perfect film in r²SCAN, the same here in r²SCAN, LAK and HSE06, and η here in r²SCAN", "rows": ["O 100 (Ga3) 2.74 4.84 5.03 4.69 5.23 0.55", "O 153 (Ga3) 2.78 5.83 6.05 5.66 6.21 0.41", "O 144 (Ga3) 2.85 6.46 5.96 5.64 6.10 0.59", "O 113 (InGaZn) 2.89 5.16 4.99 4.65 5.18 0.18", "Ga 51 (4 O) 2.92 -19.5 -23.0 -23.2 -24.0 0.58", "O 91 (Ga3) 2.96 5.80 6.00 5.71 6.15 0.35", "O 106 (In2GaZn) 2.97 -2.98 -2.23 -2.25 -2.21 0.78", "O 126 (InGa2) 3.14 3.75 3.69 -3.49 3.86 1.00", "Ga 36 (4 O) 3.18 -15.0 11.0 11.0 11.5 0.82", "O 85 (InGa2) 3.18 5.46 4.93 4.62 5.15 0.36", "Ga 54 (4 O) 3.32 -22.6 -22.1 -22.1 -23.0 0.82", "O 160 (Ga3) 3.54 5.23 5.27 4.86 5.54 0.14", "Ga 50 (5 O) 3.75 13.3 11.1 11.1 11.5 0.24", "Ga 27 (4 O) 3.78 23.3 20.9 20.9 21.6 0.45", "Ga 31 (4 O) 3.84 11.1 12.0 12.1 12.6 0.98"]}, "run_times": ["r²SCAN ground state, with core levels and field gradients, in VASP, 2 runs (173 to 174 atoms): 909 to 1,096 s each on 16 vCPUs (AMD EPYC, Intel Xeon).", "LAK ground state, with core levels and field gradients, in VASP (173 atoms): 1,292 s on 16 vCPUs (Intel Xeon).", "HSE06 ground state, with core levels and field gradients, in VASP (173 atoms): 2,549 s on 16 vCPUs (Intel Xeon)."]}